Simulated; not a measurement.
{"formula": "Sr2Au2SbP", "space_group": "P-6m2", "property": "Bader charges", "method": {"name": "r²SCAN+rVV10, with Bader's analysis of the density", "program": "our DFT code", "known_error": "In our tests on over 100 crystals, our DFT code's and VASP's mean charges of an element differed by 0.01 e in the median, and by about 0.3 e at most, in perchlorates, where our DFT code's match a calculation with all the electrons."}, "notes": ["Sites are numbered by element in the order of the structure's list, and are given only where an element's atoms differ by 0.05 e or more.", "A Bader charge is not an oxidation state: in a salt it's usually smaller, and in an alloy it also counts how the atoms share the space.", "Our own script averages the atoms' charges, and gives any maximum of the density on a bond between two like atoms of a non-metal or metalloid to those atoms.", "Electrons between the atoms, as in an electride, count as an atom's unless the density has a maximum there.", "The values leave out spin–orbit coupling."], "structure": {"cell": {"a": 4.538, "c": 8.534}, "sites": [["Sr", "2g", 0, 0, 0.2364], ["Au", "1c", "1/3", "2/3", 0], ["Au", "1f", "2/3", "1/3", 0.5], ["Sb", "1d", "1/3", "2/3", 0.5], ["P", "1e", "2/3", "1/3", 0]], "relaxed_in": "r²SCAN+rVV10", "starting_structure": "a calculated one from the Open Quantum Materials Database"}, "values": {"mean_charges_e": {"Sr": 1.47, "Au": -0.78, "Sb": -0.46, "P": -0.91}, "charges_of_unlike_sites_e": {"Au1": -0.63, "Au2": -0.94}, "mean_basin_volumes_Å3": {"Sr": 18.9, "Au": 28.2, "Sb": 31.1, "P": 27.0}}, "ground_state": {"method": "r²SCAN+rVV10", "program": "our DFT code", "energy_above_hull_meV_per_atom": 48, "magnetic_order": "none"}, "run_times": {"this_property": ["Our DFT code, r²SCAN+rVV10 single point with Bader charges (6 atoms, 726 k-points): 26 s on 4 vCPUs (AMD EPYC)."]}}